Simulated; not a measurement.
{"formula": "Ag4Au8Ga", "space_group": "Pmm2", "property": "plasma frequency and Fermi velocity", "method": {"name": "r²SCAN", "program": "The DFT code and BoltzTraP2 26.3.1", "known_error": "In our tests on 28 metals, its plasma frequencies missed the measured ones by 13% in the median and were mostly too high, most of all in the magnets Fe and FeSn, at 1.7 and 2.6 times the measured."}, "notes": ["BoltzTraP2 interpolated the bands from 2640 irreducible k-points. The sums over the Fermi surface are at 300 K, without spin–orbit coupling. The plasma frequency is Drude's, unscreened. All electrons are taken to have one mean free path λ, which isn't calculated. Correlations that make electrons heavier are left out."], "values": {"plasma_frequency_eV": 5.41, "rms_fermi_velocity_1e5_m_per_s": 8.96, "resistivity_times_mean_free_path_1e-16_ohm_m2": 16.4, "lowest_plasma_frequency_eV": 4.86, "highest_plasma_frequency_eV": 5.77, "resistivity_times_mean_free_path_along_best_axis_1e-16_ohm_m2": 14.9, "resistivity_times_mean_free_path_along_worst_axis_1e-16_ohm_m2": 20.2}, "structure": {"cell": {"a": 4.045, "b": 4.054, "c": 14.597}, "sites": [["Ag", "1a", 0, 0, 0], ["Ag", "1b", 0, 0.5, 0.4324], ["Ag", "1c", 0.5, 0, 0.1436], ["Ag", "1d", 0.5, 0.5, 0.5842], ["Au", "1a", 0, 0, 0.2886], ["Au", "1a", 0, 0, 0.5712], ["Au", "1b", 0, 0.5, 0.1428], ["Au", "1b", 0, 0.5, 0.8502], ["Au", "1c", 0.5, 0, 0.4334], ["Au", "1c", 0.5, 0, 0.8505], ["Au", "1d", 0.5, 0.5, 0.287], ["Au", "1d", 0.5, 0.5, 1.0002], ["Ga", "1a", 0, 0, 0.7369]], "relaxed_in": "r²SCAN", "starting_structure": "a calculated one from the Alexandria database"}, "ground_state": {"method": "r²SCAN", "program": "dft", "energy_above_hull_meV_per_atom": 53, "magnetic_order": "none"}, "notes_on_the_results": {"notes": ["The plasma frequency is 5.77 eV along b, 5.57 along a and 4.86 along c, with a root mean square of 5.41. On their own k-mesh, these sums have 0.26 states per eV and atom at the Fermi level.", "The resistivity times λ is 14.9 × 10⁻¹⁶ Ω m² along b, 15.1 along a and 20.2 along c, with a harmonic mean of 16.4."]}, "run_times": {"this_property": ["r²SCAN single point with band energies, 13 runs (13 atoms, 196 k-points): from 25 s (bands at 74 k-points) to 4.3 min (bands at 660 k-points) on 16 vCPUs, summing to 22 min.", "BoltzTraP2, band interpolation and Boltzmann transport, 5 runs (13 atoms, 8 bands): from 13 s (74 irreducible k-points) to 55 s (2,640 irreducible k-points) on 4 vCPUs (AMD EPYC), summing to 2.1 min.", "Together these used 6.0 vCPU-hours."]}}